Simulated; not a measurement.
{"material": "Fe₃Si on 6H-SiC(000-1)", "family": "contacts to silicon carbide", "design": {"semiconductor": "6H-SiC", "face": "(000-1)", "contact": "Fe3Si"}, "name": "Fe₃Si on 6H-SiC(000-1)", "semiconductor": "6H-SiC", "semiconductor_face": "(000-1)", "contact": "Fe3Si", "contact_structure": "D0₃", "contact_space_group": "Fm-3m", "spin": "parallel moments", "terminating_element": null, "segregated_element": null, "method": "Periodic cells of alternating semiconductor and contact, each with two interfaces and its own orientation of the contact, which takes the strain. The learned potential PET-MAD chose each cell's endings and arrangement. Our DFT code then relaxed all but the semiconductor's middle in r²SCAN (PAW, 480 eV). A barrier joins r²SCAN's Fermi level to the bulk's HSE06 band edges through the electrostatic potential in that middle, with spin–orbit coupling in the valence edge. It is the named face's, and the interface energy is the mean of that face's and the opposite one's. The interface energy is against the bulk semiconductor and the strained contact, whose strain energy is the learned potential's, at the chemical potentials given, which are in the middle of any range that is left free, and against the pure element for any added atoms. That with no reservoir has each cell at the potentials that favour it least, of those that the two crystals allow. A relaxation has settled once its forces are under 0.12 eV/Å and the next step promises under 0.03 eV, or once they are under 0.35 eV/Å and two steps have gained under 0.03 eV.", "check_against_measurements": {"summary": "This method failed its comparison with measurements on such contacts. Against 8 published barriers of cleanly laid or reacted contacts on bare 6H-SiC, it was 0.39 eV off (root mean square), and 0.18 eV too high on average. Seven more, on oxygen-covered 3C-SiC, were 0.71 eV too low. Over all 15, the difference between two contacts was 0.51 eV off, which is worse than the 0.41 eV of predicting none, and had the right sign in only 12 of 23 pairs that differ by 0.2 eV or more. Most compounds, and interface energies, are unchecked. The calculated gaps are 0.11 to 0.14 eV under the measured ones in Hara's thesis (Kyoto University). So these values are this method's, and aren't known to be a real contact's.", "properties": {}}, "notes": ["with one cell, the barrier is that of the arrangement found, and another search could give a different one", "on this polar face the barrier is rough, as the potential's slope in the semiconductor's middle is followed in a straight line to the face", "every interface is clean and at 0 K; the search lets the outer 3 to 4 Å of each crystal mix, which for a reactive metal can take up most or all of the contact, as that may be only 11 Å thick", "the search is short and can miss the lowest arrangement, and the barriers have no image lowering or band bending", "the k-mesh is shifted to leave out the zone's centre, so states at a band's very edge aren't sampled; a negative barrier means that the Fermi level lies in the band, and its size is rough", "VASP supplied the band edges' small steps from the k-mesh to the true extrema, and the spin–orbit shift", "the learned potential has no spin; in r²SCAN the moments were set parallel and no other order was tried, though the real crystal may be antiferromagnetic or nonmagnetic", "the search could add or remove outer atoms, so the element that meets the contact needn't be the one that usually ends this face"], "caution": "Some of these results are doubtful; see the notes after them.", "electron_barrier_eV": 0.81, "hole_barrier_eV": 2.1, "hse06_band_gap_eV": 2.91, "interface_energy_J_per_m2": 2.33, "interface_energy_with_no_reservoir_J_per_m2": 2.66, "values_are": "means over the cells", "cells_without_a_result": 0, "barrier_standard_error_eV": 0.27, "barrier_standard_error_is": "from the 0.27 eV by which such a contact's cells usually scatter", "chemical_potentials_against_the_elements_eV": {"Si": -0.36, "C": -0.36, "Fe": -0.15}, "cells": [{"contact_face": "(111)", "contact_strains_percent": [2.4, 2.4], "area_angstrom2": 57.4, "formula": "C56Fe52Si80", "electron_barrier_eV": 0.81, "hole_barrier_eV": 2.1, "interface_energy_J_per_m2": 2.33, "rough_electron_barrier_at_the_opposite_face_eV": 0.87, "k_mesh": [4, 4, 1], "largest_force_eV_per_angstrom": 0.254, "relaxation_settled": false, "thickest_mixed_layer_angstrom": 0.5, "contact_atoms": 68, "contact_atoms_over_3.6_angstrom_from_the_semiconductors": 42, "structure_from_the_learned_potential": {"lattice_angstrom": [[6.153, 5.329, 0.0], [-7.692, 2.664, 0.0], [-2.451, 1.202, 34.91]], "species": ["Fe", "Fe", "Fe", "Fe", "Fe", "Fe", "Fe", "Fe", "Fe", "Fe", "Fe", "Si", "Fe", "Si", "Si", "Fe", "Si", "Si", "Fe", "Fe", "Fe", "Si", "Si", "Si", "Si", "Si", "Si", "Si", "C", "C", "C", "C", "C", "C", "C", "Si", "Si", "Si", "Si", "Si", "Si", "Si", "C", "C", "C", "C", "C", "C", "C", "Si", "Si", "Si", "Si", "Si", "Si", "Si", "C", "C", "C", "C", "C", "C", "C", "Si", "Si", "Si", "Si", "Si", "Si", "Si", "C", "C", "C", "C", "C", "C", "C", "Si", "Si", "Si", "Si", "Si", "Si", "Si", "C", "C", "C", "C", "C", "C", "C", "Si", "Si", "Si", "Si", "Si", "Si", "Si", "C", "C", "C", "C", "C", "C", "C", "Si", "Si", "Si", "Si", "Si", "Si", "Si", "C", "C", "C", "C", "C", "C", "C", "Si", "Si", "Si", "Si", "Si", "Si", "Si", "C", "C", "C", "C", "C", "C", "C", "Si", "Si", "Si", "Si", "Si", "Si", "Si", "Fe", "Fe", "Fe", "Fe", "Fe", "Fe", "Fe", "Fe", "Fe", "Fe", "Fe", "Fe", "Si", "Si", "Si", "Si", "Fe", "Fe", "Fe", "Fe", "Fe", "Fe", "Fe", "Fe", "Fe", "Fe", "Fe", "Fe", "Si", "Si", "Si", "Si", "Fe", "Fe", "Fe", "Fe", "Fe", "Fe", "Fe", "Fe", "Fe", "Fe", "Fe", "Fe", "Si", "Si", "Si", "Si"], "cartesian_positions_angstrom": [[1.072, 3.534, -15.099], [0.172, 7.291, -15.204], [-3.049, 4.511, -15.164], [4.324, 5.857, -15.064], [-5.414, 4.514, -14.564], [-1.106, 2.906, -14.43], [2.259, 5.762, -14.354], [-2.18, 6.412, -14.268], [-3.828, 2.792, -13.76], [-0.069, 5.138, -13.703], [0.002, 0.698, -13.481], [0.23, 7.291, -12.958], [4.048, 4.784, -12.848], [-2.028, 4.261, -12.886], [1.826, 4.117, -12.825], [-4.029, 5.225, -12.731], [-2.089, 1.69, -12.7], [1.617, 1.77, -12.433], [-0.187, 3.068, -11.974], [-1.648, 6.353, -11.948], [1.928, 6.228, -11.899], [4.493, 4.513, -10.489], [-4.548, 4.501, -10.459], [-1.562, 4.444, -10.405], [0.017, 7.12, -10.405], [1.543, 4.428, -10.357], [-3.013, 1.814, -10.292], [-0.029, 1.708, -10.289], [-1.559, 6.238, -9.815], [-0.014, 3.566, -9.794], [-6.116, 3.553, -9.784], [1.532, 6.217, -9.762], [-3.074, 3.579, -9.744], [3.057, 3.562, -9.724], [-1.544, 0.872, -9.66], [-1.55, 6.23, -7.92], [-0.008, 3.545, -7.881], [-6.136, 3.551, -7.874], [1.546, 6.218, -7.871], [3.073, 3.557, -7.855], [-3.075, 3.567, -7.856], [-1.539, 0.877, -7.811], [-0.008, 5.332, -7.289], [1.532, 2.662, -7.256], [-4.608, 2.664, -7.251], [-3.072, 5.342, -7.253], [-1.523, 7.988, -7.252], [-1.539, 2.67, -7.242], [3.067, 5.327, -7.226], [-4.613, 2.665, -5.348], [-3.072, 5.334, -5.352], [-1.536, 2.669, -5.344], [-0.003, 5.331, -5.365], [0.008, -0.004, -5.35], [1.536, 2.664, -5.352], [3.072, 5.328, -5.337], [-6.152, 3.553, -4.723], [3.076, 3.55, -4.722], [-3.076, 3.555, -4.723], [-1.535, 6.216, -4.723], [-1.535, 0.887, -4.724], [0.002, 3.557, -4.725], [1.533, 6.218, -4.723], [-6.153, 3.553, -2.831], [3.077, 3.553, -2.831], [-3.077, 3.553, -2.831], [-1.538, 6.217, -2.831], [-1.538, 0.888, -2.831], [0.0, 3.553, -2.831], [1.538, 6.217, -2.831], [0.0, 1.776, -2.204], [1.538, 4.441, -2.204], [-4.615, 4.441, -2.204], [4.615, 4.441, -2.204], [-3.077, 1.776, -2.204], [-1.538, 4.441, -2.204], [0.0, 7.105, -2.204], [0.0, 1.776, -0.317], [1.538, 4.441, -0.317], [-4.615, 4.441, -0.317], [4.615, 4.441, -0.317], [-3.077, 1.776, -0.317], [-1.538, 4.441, -0.317], [0.0, 7.105, -0.317], [-4.615, 2.664, 0.307], [-3.077, 5.329, 0.307], [-1.538, 2.664, 0.307], [0.0, 5.329, 0.307], [0.0, 0.0, 0.307], [1.538, 2.664, 0.307], [3.077, 5.329, 0.307], [-4.615, 2.664, 2.2], [-3.077, 5.329, 2.2], [-1.538, 2.664, 2.2], [0.0, 5.329, 2.2], [0.0, 0.0, 2.2], [1.538, 2.664, 2.2], [3.077, 5.329, 2.2], [0.0, 1.776, 2.831], [1.538, 4.441, 2.831], [-4.615, 4.441, 2.831], [4.615, 4.441, 2.831], [-3.077, 1.776, 2.831], [-1.538, 4.441, 2.831], [0.0, 7.105, 2.831], [0.009, 1.788, 4.708], [1.528, 4.439, 4.715], [-4.608, 4.423, 4.708], [4.62, 4.43, 4.715], [-3.072, 1.783, 4.715], [-1.538, 4.439, 4.73], [-0.017, 7.105, 4.708], [-6.153, 3.551, 5.336], [3.07, 3.528, 5.316], [-3.068, 3.554, 5.388], [-1.539, 6.205, 5.388], [-1.516, 0.891, 5.316], [-0.008, 3.556, 5.388], [1.522, 6.232, 5.315], [-1.495, 0.888, 7.177], [3.058, 3.51, 7.177], [1.512, 6.251, 7.176], [-6.153, 3.549, 7.209], [-3.062, 3.568, 7.302], [-1.528, 6.192, 7.302], [-0.025, 3.553, 7.302], [3.075, 5.326, 7.606], [-1.504, 7.977, 7.86], [-4.62, 2.697, 7.862], [1.51, 2.64, 7.859], [0.055, 5.339, 7.944], [-3.116, 5.367, 7.942], [-1.554, 2.606, 7.943], [3.068, 5.336, 9.362], [-4.551, 2.853, 9.742], [-1.4, 7.846, 9.74], [1.34, 2.623, 9.737], [-3.324, 5.604, 9.882], [0.368, 5.41, 9.888], [-1.648, 2.302, 9.887], [4.488, 5.288, 10.968], [2.403, 6.574, 10.983], [2.333, 4.125, 10.973], [-0.258, 3.62, 11.208], [-2.887, 3.739, 11.209], [-1.467, 5.965, 11.214], [-5.994, 2.151, 11.396], [-5.016, 4.388, 11.38], [0.249, 1.455, 11.387], [-3.441, 5.978, 12.308], [-1.927, 2.025, 12.324], [0.752, 5.3, 12.329], [-4.358, 1.983, 13.036], [1.984, 3.218, 13.007], [5.474, 5.408, 12.983], [-1.535, 4.444, 13.025], [3.096, 5.323, 13.529], [-3.846, 4.096, 13.728], [-0.088, 2.607, 13.724], [-0.652, 6.608, 13.76], [-6.147, 3.554, 13.426], [-2.355, 2.253, 14.432], [-2.994, 6.241, 14.4], [0.79, 4.82, 14.433], [-1.521, 4.446, 15.283], [2.34, 3.098, 15.228], [-4.604, 1.751, 15.267], [-0.753, 0.46, 15.205], [-3.831, 3.986, 15.968], [0.013, 2.672, 15.951], [-0.746, 6.659, 16.008], [3.091, 5.318, 15.893], [-6.102, 3.548, 16.659], [-2.314, 2.254, 16.752], [-3.067, 6.171, 16.725], [0.778, 4.88, 16.783], [-0.717, 0.453, 17.43], [-4.663, 1.772, 17.604], [2.351, 3.101, 17.536], [-1.535, 4.4, 17.694], [-3.875, 3.961, 18.236], [0.11, 2.578, 18.153], [-0.851, 6.643, 18.253], [3.157, 5.432, 18.207], [-6.127, 3.445, 18.941], [-2.146, 2.337, 19.087], [-3.167, 6.3, 19.01], [0.927, 4.972, 19.11]]}, "structure_relaxed_in_r2scan": {"lattice_angstrom": [[6.153, 5.329, 0.0], [-7.692, 2.664, 0.0], [-2.543, 1.131, 35.814]], "species": ["Fe", "Fe", "Fe", "Fe", "Fe", "Fe", "Fe", "Fe", "Fe", "Fe", "Fe", "Si", "Fe", "Si", "Si", "Fe", "Si", "Si", "Fe", "Fe", "Fe", "Si", "Si", "Si", "Si", "Si", "Si", "Si", "C", "C", "C", "C", "C", "C", "C", "Si", "Si", "Si", "Si", "Si", "Si", "Si", "C", "C", "C", "C", "C", "C", "C", "Si", "Si", "Si", "Si", "Si", "Si", "Si", "C", "C", "C", "C", "C", "C", "C", "Si", "Si", "Si", "Si", "Si", "Si", "Si", "C", "C", "C", "C", "C", "C", "C", "Si", "Si", "Si", "Si", "Si", "Si", "Si", "C", "C", "C", "C", "C", "C", "C", "Si", "Si", "Si", "Si", "Si", "Si", "Si", "C", "C", "C", "C", "C", "C", "C", "Si", "Si", "Si", "Si", "Si", "Si", "Si", "C", "C", "C", "C", "C", "C", "C", "Si", "Si", "Si", "Si", "Si", "Si", "Si", "C", "C", "C", "C", "C", "C", "C", "Si", "Si", "Si", "Si", "Si", "Si", "Si", "Fe", "Fe", "Fe", "Fe", "Fe", "Fe", "Fe", "Fe", "Fe", "Fe", "Fe", "Fe", "Si", "Si", "Si", "Si", "Fe", "Fe", "Fe", "Fe", "Fe", "Fe", "Fe", "Fe", "Fe", "Fe", "Fe", "Fe", "Si", "Si", "Si", "Si", "Fe", "Fe", "Fe", "Fe", "Fe", "Fe", "Fe", "Fe", "Fe", "Fe", "Fe", "Fe", "Si", "Si", "Si", "Si"], "cartesian_positions_angstrom": [[0.966, 3.507, -15.387], [0.204, 7.358, -15.486], [-2.92, 4.555, -15.36], [4.193, 5.964, -15.357], [-5.429, 4.298, -14.738], [-1.268, 2.871, -14.733], [1.958, 5.856, -14.607], [-2.01, 6.614, -14.608], [-3.809, 2.83, -13.772], [-0.165, 5.097, -13.875], [-0.083, 0.922, -13.697], [0.145, 7.372, -13.145], [4.059, 4.854, -13.0], [-2.059, 4.253, -12.972], [1.805, 4.093, -12.986], [-4.032, 5.188, -12.784], [-2.082, 1.793, -12.637], [1.598, 1.808, -12.466], [-0.192, 3.208, -12.043], [-1.587, 6.302, -12.022], [1.826, 6.219, -12.008], [4.538, 4.463, -10.471], [-4.58, 4.479, -10.456], [-1.566, 4.415, -10.391], [0.018, 7.134, -10.417], [1.544, 4.434, -10.398], [-3.009, 1.808, -10.347], [-0.019, 1.752, -10.325], [-1.547, 6.223, -9.814], [-0.003, 3.566, -9.755], [-6.137, 3.553, -9.76], [1.55, 6.231, -9.785], [-3.084, 3.564, -9.745], [3.051, 3.562, -9.746], [-1.531, 0.864, -9.701], [-1.542, 6.226, -7.917], [-0.007, 3.55, -7.873], [-6.144, 3.542, -7.867], [1.536, 6.214, -7.891], [3.068, 3.553, -7.875], [-3.084, 3.56, -7.863], [-1.534, 0.877, -7.844], [-0.01, 5.33, -7.27], [1.528, 2.66, -7.247], [-4.61, 2.65, -7.241], [-3.069, 5.342, -7.254], [-1.534, 7.982, -7.242], [-1.54, 2.666, -7.238], [3.068, 5.332, -7.244], [-4.615, 2.661, -5.349], [-3.075, 5.328, -5.358], [-1.547, 2.669, -5.348], [-0.003, 5.328, -5.365], [0.003, -0.004, -5.353], [1.536, 2.659, -5.354], [3.068, 5.324, -5.354], [-6.153, 3.549, -4.716], [3.077, 3.547, -4.718], [-3.083, 3.555, -4.715], [-1.537, 6.214, -4.721], [-1.541, 0.886, -4.723], [-0.001, 3.552, -4.723], [1.531, 6.214, -4.72], [-6.153, 3.553, -2.831], [3.077, 3.553, -2.831], [-3.077, 3.553, -2.831], [-1.538, 6.217, -2.831], [-1.538, 0.888, -2.831], [0.0, 3.553, -2.831], [1.538, 6.217, -2.831], [0.0, 1.776, -2.204], [1.538, 4.441, -2.204], [-4.615, 4.441, -2.204], [4.615, 4.441, -2.204], [-3.077, 1.776, -2.204], [-1.538, 4.441, -2.204], [0.0, 7.105, -2.204], [0.0, 1.776, -0.317], [1.538, 4.441, -0.317], [-4.615, 4.441, -0.317], [4.615, 4.441, -0.317], [-3.077, 1.776, -0.317], [-1.538, 4.441, -0.317], [0.0, 7.105, -0.317], [-4.615, 2.664, 0.307], [-3.077, 5.329, 0.307], [-1.538, 2.664, 0.307], [0.0, 5.329, 0.307], [0.0, 0.0, 0.307], [1.538, 2.664, 0.307], [3.077, 5.329, 0.307], [-4.615, 2.664, 2.2], [-3.077, 5.329, 2.2], [-1.538, 2.664, 2.2], [0.0, 5.329, 2.2], [0.0, 0.0, 2.2], [1.538, 2.664, 2.2], [3.077, 5.329, 2.2], [0.0, 1.776, 2.831], [1.538, 4.441, 2.831], [-4.615, 4.441, 2.831], [4.615, 4.441, 2.831], [-3.077, 1.776, 2.831], [-1.538, 4.441, 2.831], [0.0, 7.105, 2.831], [0.003, 1.788, 4.713], [1.531, 4.441, 4.721], [-4.608, 4.429, 4.712], [4.621, 4.434, 4.721], [-3.072, 1.791, 4.721], [-1.533, 4.438, 4.734], [-0.017, 7.101, 4.712], [-6.154, 3.551, 5.32], [3.074, 3.536, 5.318], [-3.064, 3.565, 5.389], [-1.543, 6.2, 5.389], [-1.525, 0.892, 5.32], [-0.005, 3.558, 5.389], [1.528, 6.232, 5.316], [-1.515, 0.89, 7.187], [3.065, 3.531, 7.186], [1.526, 6.238, 7.184], [-6.155, 3.549, 7.186], [-3.065, 3.57, 7.314], [-1.526, 6.198, 7.314], [-0.018, 3.553, 7.313], [3.077, 5.329, 7.671], [-1.51, 7.991, 7.834], [-4.629, 2.69, 7.834], [1.524, 2.635, 7.831], [0.066, 5.346, 7.958], [-3.122, 5.375, 7.956], [-1.552, 2.603, 7.958], [3.073, 5.329, 9.455], [-4.598, 2.812, 9.693], [-1.419, 7.898, 9.694], [1.404, 2.608, 9.69], [-3.413, 5.667, 9.911], [0.462, 5.449, 9.915], [-1.656, 2.201, 9.912], [4.56, 5.284, 11.069], [2.38, 6.648, 11.081], [2.292, 4.064, 11.079], [-0.363, 3.682, 11.178], [-2.777, 3.804, 11.175], [-1.466, 5.834, 11.171], [-6.101, 2.176, 11.44], [-4.985, 4.282, 11.42], [0.331, 1.532, 11.417], [-3.361, 6.005, 12.485], [-1.976, 2.074, 12.505], [0.736, 5.229, 12.506], [-4.43, 1.969, 13.22], [2.055, 3.166, 13.219], [5.491, 5.494, 13.174], [-1.538, 4.449, 13.223], [3.094, 5.328, 13.629], [-3.806, 4.094, 13.896], [-0.093, 2.659, 13.904], [-0.683, 6.585, 13.931], [-6.148, 3.557, 13.844], [-2.353, 2.219, 14.871], [-3.038, 6.264, 14.847], [0.821, 4.863, 14.886], [-1.517, 4.454, 15.563], [2.305, 3.014, 15.574], [-4.708, 1.86, 15.572], [-0.645, 0.506, 15.513], [-3.726, 4.043, 16.378], [-0.059, 2.755, 16.384], [-0.784, 6.582, 16.44], [3.088, 5.342, 16.328], [-6.124, 3.59, 16.877], [-2.303, 2.212, 17.23], [-3.077, 6.278, 17.205], [0.801, 4.894, 17.281], [-0.736, 0.469, 17.935], [-4.626, 1.805, 17.98], [2.321, 3.116, 17.982], [-1.564, 4.469, 17.985], [-3.877, 4.004, 18.75], [-0.006, 2.716, 18.766], [-0.739, 6.669, 18.85], [3.054, 5.37, 18.809], [-6.161, 3.568, 19.478], [-2.297, 2.335, 19.596], [-3.153, 6.236, 19.533], [0.79, 4.895, 19.75]]}}], "notes_on_the_results": {"notes": ["the relaxation of cell 1 stopped before it had settled, so those values aren't a fully relaxed interface's", "the search could add or remove atoms at the chemical potentials given, as if from a reservoir, and the interface energy includes what that gained; had the two crystals been their only source, with pure elements left over, the same cells would give 2.66 J/m², or less if those elements reacted in turn"]}, "run_times": ["structure search with the learned potential PET-MAD (188 atoms): 937 s on 16 vCPUs (Intel Xeon).", "r²SCAN relaxation in our DFT code (188 atoms): 3,106 s on 16 vCPUs (Intel Xeon).", "r²SCAN single point in our DFT code (188 atoms): 3,922 s on 16 vCPUs (Intel Xeon)."]}